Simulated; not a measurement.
{"formula": "Fe2GeO4", "space_group": "I4_1/a", "property": "electric field gradients and quadrupole couplings", "method": {"name": "r²SCAN+U (U = 2.5 eV on Fe)", "program": "dft", "known_error": "In our tests on 74 crystals, none a known magnet or with a U, 83 quadrupole couplings lay typically 10% from the measured ones, but small ones can be far off, and in four salts with nearly degenerate d orbitals Fe's Mössbauer splittings were mostly 1.6 to 3 times too large."}, "notes": ["The gradients are for atoms at rest. Vzz is the tensor's principal value of largest size. A coupling is the size of eQVzz/h, for the isotope's tabulated quadrupole moment Q (Stone, IAEA, INDC(NDS)-0833, 2021).", "The gradients are those of the magnetic state, whose order, uneven filling of the orbitals or slight distortion can give a site a gradient or an asymmetry that the structure's symmetry forbids. Where it makes a site's atoms differ, the largest is given. An NQR line leaves out the hyperfine field of that order, which would split it.", "The remaining notes are on the crystal's structure and ground state.", "In our tests on oxides, the gap in r²SCAN with a U missed measured ones by 0.5 eV on average, and was about as often too wide as too narrow.", "r²SCAN+U can choose the wrong magnetic order, or give one to a crystal that really has none.", "With a U, an order of the d orbitals can distort a crystal far more than it really does."], "caution": "Some of these results are doubtful; see the notes after them.", "values": {"sites": {"Fe": {"Vzz_1e21_V_per_m2": 15.6, "asymmetry": 0.82}, "Ge": {"Vzz_1e21_V_per_m2": -0.23, "asymmetry": 0.43, "isotope": "73Ge", "quadrupole_coupling_size_MHz": 1.11, "highest_NQR_line_MHz": 0.182}, "O": {"Vzz_1e21_V_per_m2": 10.1, "asymmetry": 0.02, "Vzz_axis": "towards a neighbouring Ge", "isotope": "17O", "quadrupole_coupling_size_MHz": 6.22, "highest_NQR_line_MHz": 1.87}}}, "structure": {"origin_choice": 2, "cell": {"a": 5.952, "c": 8.469}, "sites": [["Fe", "8c", 0, 0, 0], ["Ge", "4b", 0, 0.25, 0.625], ["O", "16f", 0.0054, 0.0062, 0.7462]], "relaxed_in": "r²SCAN+U (U = 2.5 eV on Fe)", "starting_structure": "a measured one from the Crystallography Open Database"}, "ground_state": {"method": "r²SCAN+U", "program": "dft", "energy_above_hull_meV_per_atom": 0, "magnetic_order": "antiferromagnetic"}, "notes_on_the_results": {"notes": ["By Löwdin's projections, O's p orbital along the axis of Vzz holds 1.57 electrons, and the two across it 1.81 each on average. These counts move charge from anions to cations, so they compare only between sites with like neighbours, and to about 0.03 electron. They can explain a change of tens of percent in a gradient, but no smaller one.", "Where the asymmetry is near 1, Vzz's sign and axis say little.", "The remaining notes are on the crystal's structure and ground state.", "The crystal's structure is within 0.1 Å of space group Fd-3m.", "The crystal's relaxation began in space group Fd-3m with 14 atoms in the primitive cell, and didn't keep that symmetry.", "Learned potentials relaxed some other structures of this formula and put them higher, and DFT didn't calculate them, so one may still be lower.", "The lowest calculated mixture of competing phases rests on the fitted energy of Fe, with which that metal's compounds are usually off by 0.1 eV for each of its atoms, and seldom by over 0.3. Alloys and other metal-rich compounds of Fe are left out in r²SCAN+U, and one of them might lower the mixture.", "The electrons with a U may settle in several states, and this is the lowest that a search found in this cell."]}, "run_times": {"this_property": ["r²SCAN+U single point with electric field gradients (28 atoms, 216 k-points, spin-polarised): 1.9 min on 16 vCPUs (AMD EPYC).", "r²SCAN+U single point (28 atoms, 216 k-points, spin-polarised): 2.8 min on 16 vCPUs (AMD EPYC).", "Together these used 75 vCPU-minutes."]}}